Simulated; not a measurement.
{"material": "amorphous Sb₅₄Ge₁₃Te₃₃", "family": "selector and phase-change alloys", "design": {"base": "Sb", "second": "Ge", "second_percent": 13, "third": "Te", "third_percent": 33, "fourth": null, "fourth_percent": 0}, "nominal_atomic_percent": {"Ge": 13.0, "Sb": 54.0, "Te": 33.0}, "method": "One cell of this glass, which learned potentials quenched from the melt and DFT then relaxed. One cell's values scatter about the glass's. The melts were cooled under a load, which was chosen to bring six trial glasses near their measured densities. So fast a quench leaves more disorder than a real glass has, and the composition may really crystallise or unmix. VASP then calculated the cells in r²SCAN+rVV10 at one k-point, without spin. A cell counts as relaxed if no force is over 0.15 eV/Å. A learned potential proposes how the ions follow a strain or a field, and directions in which it slides are pinned. That can leave one cell's modulus a fifth too high. The moduli are Voigt's averages, an upper bound. Neighbours are counted within 0.4 Å of the sum of their covalent radii but not across four-membered rings, and their means are over the atoms. The mean bond length averages each kind of bond's median. The formation energy is from the elements' crystals and molecules, whose runs had their own cutoff and k-meshes, with no correction. The electrons' responses are plain r²SCAN's. The spectrum is of independent electrons on a finer mesh, with the empty bands raised by HSE06's shift. Tauc's line is fitted where α is 100,000 to 400,000 per cm. The index is at 1550 nm, from that spectrum alone. The index leaves out the defects' absorption, below the Tauc gap or under 0.25 eV in r²SCAN. A nearly gapless cell's index can be a fifth from the others'.", "check_against_measurements": {"summary": "Against measurements on chalcogenide films and glasses, this method's mean error, and its root-mean-square error in a change, were: density 3% low and 4% (32 cases, and 1 with no value); Young's modulus 14% low and 20% (32 cases); index 7% high and 11% (18 cases); dielectric constant κ 4% high and 24% (8 cases, and 2 with no value); Tauc gap 22% low and 29% (27 cases). Over amorphous materials of all sorts, they were 1% high and 2% for 50 bond lengths, and 1% high and 13% for 53 coordination numbers. Between like materials the Tauc gap did no better than predicting no change. There were too few cases to judge dielectric constant κ. No formation energy or thermal conductivity was compared.", "properties": {"density": {"bar": "met", "least_change_taken_as_resolved": "10%"}, "Young's modulus": {"bar": "missed, with an error in a change of 20%, against a bar of 13% and 44% for predicting no change", "least_change_taken_as_resolved": "22%"}, "refractive index": {"bar": "missed, with an error in a change of 11%, against a bar of 3.5% and 22% for predicting no change", "least_change_taken_as_resolved": "13%"}, "mean bond length": {"bar": "missed, with an error in a change of 2.7% among films, against a bar of 2% and 22% for predicting no change", "least_change_taken_as_resolved": "4%"}, "mean coordination number": {"bar": "missed, with an error in a change of 13% (15% among films), against a bar of 10% and 69% for predicting no change", "least_change_taken_as_resolved": "17%"}}, "failed": {"Tauc gap, between like materials": "an error in a change of 29%, against a bar of 9% and 24% for predicting no change"}}, "atoms_in_the_cell": {"Ge": 13, "Sb": 54, "Te": 33}, "density_g_per_cm3": 5.943, "youngs_modulus_gpa": 27.37, "mean_coordination": 2.96, "mean_bond_length_angstrom": 2.831, "formation_energy_ev_per_atom": 0.075, "refractive_index": 5.495, "tauc_gap_ev": 0.438, "bulk_modulus_gpa": 21.489, "shear_modulus_gpa": 10.627, "hse06_gap_between_levels_at_gamma_ev": 0.513, "failures": ["It gave no response to a field. The electrons didn't reach self-consistency."], "structure_from_the_learned_potential": {"cubic_cell_side_angstrom": 14.708, "positions_angstrom": {"Ge": [[13.354, 5.693, 11.248], [10.225, 3.805, 11.04], [5.497, 4.413, 6.573], [0.302, 8.882, 13.376], [6.961, 8.543, 13.979], [9.967, 0.149, 10.41], [2.612, 7.279, 3.788], [5.635, 10.397, 11.23], [14.387, 13.124, 2.728], [2.549, 12.383, 11.731], [4.755, 11.828, 3.493], [3.343, 14.501, 12.832], [0.581, 2.677, 12.233]], "Sb": [[2.313, 6.037, 7.795], [3.08, 12.55, 1.547], [4.462, 1.511, 11.126], [8.245, 4.459, 5.344], [8.983, 14.674, 6.25], [1.728, 0.167, 2.748], [5.791, 7.678, 5.274], [2.748, 10.07, 13.324], [13.461, 9.824, 0.702], [8.592, 13.838, 0.494], [8.457, 11.199, 4.646], [4.325, 5.27, 3.247], [0.349, 6.386, 14.607], [5.09, 13.988, 0.096], [3.005, 0.388, 8.92], [11.03, 1.625, 12.368], [9.36, 1.506, 2.602], [13.156, 9.509, 4.937], [10.193, 3.524, 0.699], [13.524, 4.218, 13.461], [9.743, 5.798, 12.81], [14.307, 5.252, 6.029], [6.014, 11.085, 13.756], [11.658, 4.997, 2.704], [7.808, 5.232, 1.288], [7.435, 14.432, 11.275], [6.941, 8.717, 7.735], [1.434, 9.921, 8.862], [4.715, 1.291, 4.574], [11.162, 10.489, 13.679], [3.656, 5.599, 13.759], [6.862, 3.019, 2.948], [8.316, 1.421, 13.516], [0.346, 12.292, 7.653], [10.993, 6.787, 8.407], [8.157, 3.165, 9.498], [12.413, 11.052, 7.286], [2.727, 3.895, 11.212], [3.138, 8.41, 6.163], [14.107, 3.494, 2.295], [8.344, 5.68, 8.067], [10.239, 1.627, 8.218], [8.478, 12.085, 12.693], [3.421, 11.731, 5.818], [2.855, 3.75, 1.17], [0.644, 13.676, 10.222], [13.079, 12.407, 11.961], [11.727, 13.485, 3.167], [5.224, 7.298, 0.973], [6.283, 11.321, 6.613], [6.415, 9.682, 3.188], [12.221, 4.288, 9.315], [13.881, 1.626, 10.217], [7.271, 6.989, 11.73]], "Te": [[1.165, 0.799, 13.953], [12.738, 1.29, 1.264], [11.053, 12.513, 10.003], [9.445, 9.214, 6.516], [4.807, 5.427, 8.969], [12.309, 6.932, 0.626], [3.025, 3.973, 5.489], [14.07, 9.852, 10.992], [11.564, 7.642, 11.681], [8.087, 10.012, 10.479], [11.314, 13.213, 0.055], [9.173, 8.878, 0.636], [14.194, 2.575, 4.963], [2.945, 8.919, 1.764], [11.711, 6.345, 5.686], [8.724, 6.664, 3.62], [5.184, 2.123, 0.644], [11.156, 10.665, 3.131], [6.019, 1.747, 7.032], [4.314, 12.133, 9.768], [6.45, 13.827, 3.771], [0.73, 11.029, 4.021], [6.212, 4.584, 12.925], [1.291, 2.715, 8.567], [14.649, 12.377, 0.198], [3.991, 8.353, 11.393], [2.405, 14.481, 5.529], [7.823, 13.001, 8.206], [14.204, 8.33, 7.584], [11.816, 13.729, 6.189], [1.029, 6.62, 10.665], [10.65, 2.905, 4.87], [0.135, 6.57, 3.549]]}}, "structure_relaxed_by_dft": {"cubic_cell_side_angstrom": 14.854, "positions_angstrom": {"Ge": [[13.44, 5.692, 11.66], [10.218, 3.902, 11.29], [5.485, 4.092, 6.962], [0.406, 8.985, 13.238], [6.961, 8.835, 13.997], [10.145, 0.346, 10.479], [2.566, 7.324, 3.622], [5.888, 10.56, 10.658], [14.723, 13.034, 2.544], [2.626, 12.461, 11.323], [4.626, 12.112, 3.464], [3.392, 14.495, 12.63], [0.442, 2.472, 12.242]], "Sb": [[2.333, 6.246, 7.46], [3.264, 12.648, 1.229], [4.489, 1.554, 11.106], [7.682, 5.549, 5.785], [9.451, 14.712, 6.362], [1.798, 0.087, 2.315], [5.736, 8.123, 5.313], [2.881, 10.274, 13.149], [13.484, 9.448, 0.813], [8.959, 14.032, 0.809], [8.427, 11.441, 4.596], [4.546, 5.465, 3.27], [0.045, 5.494, 0.499], [5.248, 14.062, 14.55], [3.352, 0.504, 8.655], [10.939, 1.669, 12.65], [10.407, 1.127, 2.468], [13.647, 9.211, 5.66], [10.22, 3.459, 0.789], [13.424, 3.814, 13.582], [9.655, 5.85, 13.122], [14.107, 5.205, 6.475], [6.08, 11.348, 13.3], [11.655, 4.707, 2.974], [7.711, 4.748, 1.624], [7.623, 14.471, 11.148], [6.858, 9.308, 7.683], [1.28, 10.307, 9.517], [5.078, 1.555, 4.403], [11.215, 10.295, 13.906], [3.925, 5.822, 13.789], [7.725, 2.446, 3.388], [8.259, 1.129, 13.649], [0.299, 12.322, 7.732], [11.027, 7.119, 8.772], [8.238, 3.252, 9.594], [12.478, 11.157, 7.551], [2.601, 3.78, 11.268], [3.025, 8.638, 5.962], [14.302, 3.442, 2.615], [8.332, 6.001, 8.655], [10.454, 1.824, 8.276], [8.741, 12.145, 12.509], [2.913, 12.149, 5.585], [3.083, 4.057, 1.175], [0.695, 14.075, 10.002], [13.661, 13.312, 12.094], [12.022, 12.982, 3.063], [5.257, 7.498, 0.885], [6.494, 12.005, 6.665], [6.32, 10.021, 3.185], [12.224, 4.57, 9.519], [13.977, 1.763, 9.966], [7.389, 7.09, 11.853]], "Te": [[1.182, 0.5, 13.816], [13.159, 1.131, 1.248], [11.454, 12.954, 10.322], [9.33, 9.307, 6.258], [4.602, 5.551, 9.067], [12.291, 6.62, 0.864], [3.154, 4.088, 5.497], [13.905, 10.497, 11.315], [11.601, 7.599, 12.025], [8.633, 9.992, 10.621], [11.519, 13.036, 0.063], [9.154, 9.204, 0.675], [13.531, 2.674, 5.731], [2.797, 8.84, 1.409], [11.738, 6.82, 5.919], [8.783, 6.799, 3.233], [4.975, 1.963, 1.179], [11.802, 10.176, 3.282], [5.928, 1.404, 7.273], [4.332, 12.629, 9.241], [6.439, 14.015, 3.645], [0.871, 10.991, 3.983], [6.271, 4.578, 12.859], [1.279, 3.157, 8.784], [0.012, 11.944, 0.135], [4.158, 8.544, 11.29], [2.16, 14.844, 5.149], [8.652, 12.822, 8.279], [14.543, 8.241, 8.341], [12.189, 13.675, 6.138], [0.883, 6.939, 11.528], [9.435, 3.35, 5.41], [0.087, 6.392, 3.807]]}}, "run_times": ["melt and quench on a learned NEP in LAMMPS, and an anneal on PET-MAD-S 1.6, 6 runs (100 atoms): 1,108 to 1,373 s each on 4 vCPUs (AMD EPYC).", "r²SCAN+rVV10 relaxation in VASP, 6 runs (100 atoms): 585 to 1,771 s each on 16 vCPUs (AMD EPYC, Intel Xeon).", "r²SCAN response to a field in VASP, with no result, 3 runs: 101 to 12,417 s each on 16 vCPUs (AMD EPYC).", "r²SCAN+rVV10 elastic constants in VASP, 6 runs (100 atoms): 897 to 1,426 s each on 16 vCPUs (AMD EPYC, Intel Xeon).", "HSE06 levels in VASP, 4 runs (100 atoms): 139 to 210 s each on 16 vCPUs (AMD EPYC, Intel Xeon).", "r²SCAN optical spectrum in VASP, 4 runs (100 atoms): 481 to 560 s each on 16 vCPUs (AMD EPYC).", "r²SCAN response to a field in VASP (100 atoms): 4,461 s on 16 vCPUs (Intel Xeon).", "r²SCAN+rVV10 force constants in VASP (100 atoms): 758 s on 16 vCPUs (AMD EPYC)."]}